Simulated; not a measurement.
{"formula": "AgAlSeS", "space_group": "Cc", "property": "point defect", "of": {"defect": "Se vacancy"}, "method": {"name": "HSE06 supercell at one k-point, with the atoms held where r²SCAN left them after a search in PBEsol, and corrected for its size", "program": "VASP 6.6.1, with our DFT code for the band gap and the permittivities, and pydefect 0.10.1 for the correction", "known_error": "Seven anion vacancies' levels were 0.5 eV from measured ones on average."}, "notes": ["Charges from +2 to −4 were calculated, in a supercell of 48 atoms whose images lie 10.7 Å apart. There, at one mean-value k-point, away from Γ, VASP relaxed 20 defect structures with PBEsol, and then, with r²SCAN, the best at each charge that the defect held. A relaxation stops, often at its first step in the second functional, once it is predicted to gain under 4 meV more in the first or 8 meV in the second, and that gain is counted. One that runs out of steps may have up to 50 meV left. The size correction (after Kumagai and Oba) uses a static permittivity of 7.8 to 8.3 by axis.", "Only the nearest neighbours are listed, so longer bonds may be left out.", "The remaining notes are on the crystal's structure and ground state.", "r²SCAN puts Cu's and Ag's filled d levels too high, so such a compound's gap is typically 0.6 to 1.1 eV too narrow, and can close."], "caution": "Some of these results are doubtful; see the notes after them.", "values": {"host_band_gap_eV": 2.68, "stable_charges": [2, 0, -1], "transition_levels": [{"charges": "+2/0", "above_valence_band_eV": 0.98, "below_conduction_band_eV": 1.7}, {"charges": "0/-1", "above_valence_band_eV": 2.22, "below_conduction_band_eV": 0.46}]}, "structure": {"cell": {"a": 8.291, "b": 8.303, "c": 6.677, "beta": 127.36}, "sites": [["Ag", "4a", 0, 0.1414, 0], ["Al", "4a", 0.016, 0.3799, 0.5011], ["Se", "4a", 0.1545, 0.1399, 0.747], ["S", "4a", 0.1173, 0.4013, 0.2543]], "relaxed_in": "r²SCAN", "starting_structure": "a calculated one, made by putting other elements into a structure from the Materials Project or the Crystallography Open Database and relaxing it with the learned potential PET-OMat"}, "ground_state": {"method": "r²SCAN", "program": "our DFT code", "energy_above_hull_meV_per_atom": 4, "magnetic_order": "none"}, "notes_on_the_results": {"notes": ["VASP then ran HSE06 on five of the defect's structures and on the perfect cell, with the atoms held. Those are the states that were stable in r²SCAN or might become so, and the hybrid hasn't tested any other charge. The valence-band top is the perfect cell's highest level, moved by r²SCAN's step from its k-point to the true top, and the gap of 2.7 eV is HSE06's by our DFT code.", "As the Fermi level rises through the gap, the defect's charge goes from +2 to 0, then −1. (+2/0) lies 0.98 eV above the valence-band top and 1.70 eV below the conduction-band bottom. It takes more than one electron at once (negative U), and there the charge +1 lies 0.89 eV higher. (0/−1) lies 2.22 eV above the valence-band top and 0.46 eV below the conduction-band bottom.", "Counting from the valence-band top, the study from r²SCAN's energies, in the same gap, has (+2/0) at 0.84 eV; (0/−1) at 2.20 eV.", "At a charge of +2, one Al atom nearby moves 1.0 Å away from the site, and then has 2 S at 2.21 Å and 1 Se at 2.32 Å, while one other Al atom moves 0.9 Å away from the site. At a charge of 0, one Ag atom nearby moves 1.6 Å towards the site, and then has 2 Ag at 2.66 to 3.24 Å, 1 Se at 2.72 Å, 2 Al at 2.80 to 2.87 Å and 1 S at 3.02 Å, while one other Ag atom moves 1.4 Å towards the site. At a charge of −1, with one unpaired electron and 70% of the atoms' spin on two Al, two Ag, one Se and one S, one Ag atom nearby moves 1.8 Å towards the site, and then has 2 Al at 2.62 to 2.84 Å, 2 Ag at 2.67 to 3.04 Å and 1 Se at 2.77 Å, while one other Ag atom moves 1.5 Å towards the site.", "HSE06 often makes so wide a gap too narrow, by a few tenths of an eV or, in the widest, by over 2 eV, so levels may lie further from one edge or both than is given, and one just inside the true gap may be missed."]}, "run_times": {"this_property": ["Our DFT code, r²SCAN single point (8 atoms, 60 k-points): 10 s on 4 vCPUs (AMD EPYC).", "Our DFT code, HSE06 single point with band energies (8 atoms, 60 k-points, bands at 3 k-points): 54 s on 16 vCPUs (AMD EPYC).", "Our DFT code, r²SCAN single point with band energies (8 atoms, 5×5×5 k-mesh, bands at 4 k-points): 14 s on 4 vCPUs (AMD EPYC).", "Our DFT code, r²SCAN DFPT Γ-point phonons, permittivity and Born charges with their ground state (8 atoms, 80 k-points, further k-points of its own for the field's response): 42 s on 16 vCPUs (AMD EPYC).", "pydefect, finite-size charge corrections, 31 runs: 2 to 4 s each on 4 vCPUs, summing to 82 s.", "Its runs, timed or not, include those on the perfect crystal, and the semilocal search for the defect's structures."]}}